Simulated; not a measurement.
{"formula": "Ca2WMoO6", "space_group": "P2_1/c", "property": "altermagnetism and spin splitting", "method": {"name": "r²SCAN+U (U = 3 eV on W and 2.7 eV on Mo)", "program": "dft", "known_error": "Its classing of a given order agreed with a second analysis for all 137 antiferromagnets in our tests, so it is as sure as the calculated order and structure."}, "notes": ["These values belong to the calculated collinear order, which may well not be the real one, and another order would have others.", "In the calculated order, spins are opposed in half of the Mo–W pairs at 3.93 Å and in all at 3.94 Å. The real crystal's pattern can be another.", "The values leave out spin–orbit coupling.", "The remaining notes are on the crystal's structure and ground state.", "The gap in r²SCAN+U may be too narrow, but a U on Mo or W can also open a gap in a crystal that is really a metal.", "The magnetic orders were compared without spin–orbit coupling, which is strong on W, and can change which is lowest.", "r²SCAN+U can choose the wrong magnetic order, or give one to a crystal that really has none."], "caution": "The crystal's structure or ground state is in some doubt; see the notes after the results.", "structure": {"cell": {"a": 5.447, "b": 5.655, "c": 9.563, "beta": 124.41}, "sites": [["Ca", "4e", 0.2398, 0.0529, 0.7508], ["W", "2a", 0, 0, 0], ["Mo", "2d", 0.5, 0, 0.5], ["O", "4e", 0.1322, 0.2094, 0.44], ["O", "4e", 0.2418, 0.6903, 0.4555], ["O", "4e", 0.3421, 0.041, 0.2425]], "relaxed_in": "r²SCAN+U (U = 3 eV on W and 2.7 eV on Mo)", "starting_structure": "a calculated one from the Alexandria database"}, "values": {"is_altermagnet": false, "largest_spin_moment_within_a_sphere_μB": 1.69, "best_other_order_less_best_altermagnet_meV_per_magnetic_atom": -3.3}, "ground_state": {"method": "r²SCAN+U", "program": "dft", "energy_above_hull_meV_per_atom": 20, "magnetic_order": "antiferromagnetic"}, "notes_on_the_results": {"notes": ["It isn't an altermagnet, since a translation takes one spin's atoms to the other's, which makes the two spins' bands the same at every k-point. Of the orders that were searched, the best altermagnet lies 3.3 meV per W or Mo atom higher. That compares the best order of each sort on the structure and k-points of the search's rougher runs, and so leaves out what each gains by relaxing.", "The remaining notes are on the crystal's structure and ground state.", "The lowest calculated mixture of competing phases rests on the fitted energy of Mo, with which that metal's compounds are usually off by 0.1 eV for each of its atoms, and seldom by over 0.3. Alloys and other metal-rich compounds of Mo are left out in r²SCAN+U, and one of them might lower the mixture.", "In its magnetic order, a distortion shifts atoms by up to 0.03 Å, which is averaged out in the structure that is given."]}}